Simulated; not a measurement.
{"formula": "Rb3YNb2O8", "space_group": "P-3m1", "property": "relaxed structure and formation energy", "method": {"name": "r²SCAN", "program": "dft", "known_error": "On oxides and halides in our tests, it missed measured formation enthalpies by 0.07 eV per atom and volumes by 1% on average. Its competing phases and elements may have used any of our builds. Put on one zero, their energies agreed within 0.13 meV per atom in nine of ten, but about one magnetic run in fifty ended in another state."}, "notes": ["A learned potential took the relaxation's first steps, and DFT finished it. No distortion of lower symmetry was looked for, except any that an order of spins or orbitals brings, so the crystal may be unstable against one.", "The hull is built from a list of measured and predicted phases of these elements, in the same method. Most of those were relaxed by a learned potential and then loosely by DFT, which in a few left the potential's cell as it was.", "In our tests the cohesive energies of 22 transition metals missed by 0.4 eV per atom on average, and a compound carries its elements' errors in proportion.", "A label such as Rb1 counts that element's sites, in the structure's order.", "The formation energy is relative to bcc Rb, hcp Y (ferromagnetic in r²SCAN, unlike the real metal; the moments lower that metal by about 40 meV per Y atom), bcc Nb and O₂ molecules.", "Our list of phases has no other structure of this formula, so none was compared.", "In a wide-gap oxide of Ti, V, Nb, Ta, Mo or W, the gap in r²SCAN is typically 0 to 15% below the measured edge of absorption, by our tests."], "values": {"formation_energy_eV_per_atom": -2.836, "energy_above_hull_meV_per_atom": 0, "cohesive_energy_eV_per_atom": 5.83, "band_gap_eV": 4.88, "gap_is_direct": false, "least_direct_gap_eV": 4.96, "density_g_per_cm3": 4.18, "volume_Å3_per_atom": 18.72, "magnetic_order": "none", "dimensions_of_bonding": 3, "is_polar": false, "nearest_neighbours_Å": {"Nb–O": 1.79, "Y–O": 2.27, "Rb–O": 2.66}, "neighbours": {"Rb1": "12 O (6 at 3.18 and 6 at 3.58 Å)", "Rb2": "10 O (1 at 2.66, 6 at 3.10 and 3 at 3.29 Å)", "Y": "6 O at 2.27 Å [YO₆ octahedron]", "Nb": "4 O (1 at 1.79 and 3 at 1.87 Å) [NbO₄ tetrahedron]", "O1": "1 Nb at 1.79 Å and 4 Rb (1 at 2.66 and 3 at 3.58 Å)", "O2": "1 Nb at 1.87 Å, 1 Y at 2.27 Å and 4 Rb (2 at 3.10, 1 at 3.18 and 1 at 3.29 Å)"}, "shortest_distances_of_other_pairs_Å": {"Rb–Nb": 3.45, "Rb–Y": 3.85}, "lowest_mixture_of_other_formulas": [{"formula": "Rb3NbO4", "space_group": "Pnma", "share_of_atoms": 0.571, "formation_energy_eV_per_atom": -2.359, "structure_is_from": "Alexandria"}, {"formula": "YNbO4", "space_group": "C2/c", "share_of_atoms": 0.429, "formation_energy_eV_per_atom": -3.463, "structure_is_from": "the Materials Project"}], "energy_above_that_mixture_meV_per_atom": -4}, "structure": {"cell": {"a": 6.19, "c": 7.898}, "sites": [["Rb", "1a", 0, 0, 0], ["Rb", "2d", "1/3", "2/3", 0.3184], ["Y", "1b", 0, 0, 0.5], ["Nb", "2d", "1/3", "2/3", 0.7557], ["O", "2d", "1/3", "2/3", 0.9822], ["O", "6i", 0.1701, 0.8299, 0.6709]], "relaxed_in": "r²SCAN", "before_relaxation": {"source": "a calculated one from the Alexandria database", "space_group": "P-3m1", "cell": {"a": 6.286, "c": 8.06}, "sites": [["Rb", "1a", 0, 0, 0], ["Rb", "2d", "1/3", "2/3", 0.3092], ["Y", "1b", 0, 0, 0.5], ["Nb", "2d", "1/3", "2/3", 0.75], ["O", "2d", "1/3", "2/3", 0.9758], ["O", "6i", 0.1696, 0.8304, 0.6682]]}}, "notes_on_the_results": {"notes": ["Through its 6 O, Y shares corners with 6 Nb. Through its 4 O, Nb shares corners with 3 Y. That count leaves out Rb.", "The relaxed crystal is itself among the listed phases, one from Alexandria.", "No moments survive from a start with parallel spins.", "The band gap is indirect, from M to Γ. The least direct gap lies at Γ."]}, "run_times": {"relaxation_and_ground_state": ["The learned potential PET-MAD, first guess at the structure, which DFT may not use (14 atoms): 13 s on 4 vCPUs (AMD EPYC).", "r²SCAN single point, 2 runs (14 atoms): 19 s (144 k-points) and 22 s (36 k-points, spin-polarised) on 4 vCPUs (Intel Xeon).", "r²SCAN relaxation (14 atoms, 36 k-points, 5 steps): 10 s on 4 vCPUs (Intel Xeon).", "r²SCAN single point with band energies, 2 runs (14 atoms, 36 k-points): 15 s (bands at 9 k-points) and 19 s (bands at 38 k-points) on 4 vCPUs (Intel Xeon).", "Together these used 6.5 vCPU-minutes."]}}